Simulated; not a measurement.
{"material": "amorphous SiO₂/largely crystalline HfO₂ with an oxide layer of 75% Nb and 25% Al", "family": "dipole layers between amorphous silica and largely crystalline hafnia", "design": {"dopant": "Nb", "codopant": "Al", "share": 25}, "added_cations_1e14_per_cm2": {"Al": 1.81, "Nb": 5.44}, "method": "Learned potentials made this structure. NEP89 quenched the two films, and PET-MAD relaxed them, and then, with every mass set to 25 u, melted the middle of the stack at 5000 K, held it at 3200 K for 4.5 ps, cooled it to 1400 K in 9 ps and then to 100 K, and relaxed it. r²SCAN at 500 eV (PAW, Γ point, dipole correction) then relaxed it for up to 12 steps, towards 0.12 eV/Å. Atoms tagged 0 stayed where the potentials put them, and those tagged 2 moved as one body. The undoped stacks' and crystalline oxides' values were calculated beforehand in the DFT code, with the same PAW files. A threshold shift is the vacuum step of a blank, which is the same stack with a layer of HfO₂, less this stack's.", "check_against_measurements": "This method missed its check: for six elements, differences between mean shifts were 0.32 V off, where 0.25 was allowed and predicting no change gives 0.44. That supports a large change's direction, and not its size. The other quantities are unchecked. Measured with Al alone, in other stacks: +40 mV for each 10¹⁴/cm² (Suarez-Segovia et al., IEEE Electron Device Letters), and +0.12 V for 0.56 nm of its oxide (Zheng et al., IEEE Transactions on Electron Devices, 2022). No measured shift was compared for Nb.", "limits": "There is no silicon channel, gate metal or fixed charge, and the layer was put at the interface by hand. The potentials have no explicit long-range electrostatics. PET-MAD's energies favour large dipoles more than r²SCAN's do, so it probably exaggerates differences between layers. The slab's free faces can set its gap. The melt's height is fixed by an assumed volume for each oxide, which the added thickness mostly repeats.", "note": "This is one small glass. Its step scatters from glass to glass by 0.6 to 1.2 V, depending on the layer, so only the mean of many is a prediction. A state's shares are as the DFT code divides it among the atoms, and another division would give other shares.", "zero_of_the_shifts": "The blank only adds HfO₂ to HfO₂, which should shift nothing, yet its vacuum step lies 0.26 ± 0.05 V from that of the stack with no layer, for an unknown cause. So the zero of these shifts is unsure by about that much, and those from the blank were mostly more negative than the measured ones. This layer's mean shift is negative from the blank and positive from the stack with no layer, so the calculation doesn't show which way it moves a threshold.", "threshold_shift_of_all_cells_V": {"mean": -0.023, "standard_error": 0.067, "cells": 127, "mean_from_the_stack_with_no_layer": 0.238}, "r2SCAN": {"vacuum_step_hafnia_less_silica_eV": -2.338, "slab_gap_eV": 3.386, "highest_filled_state_shares": {"O": 0.96, "Si": 0.0, "Hf": 0.03, "Nb": 0.02, "Al": 0.0}, "lowest_empty_state_shares": {"O": 0.31, "Si": 0.0, "Hf": 0.05, "Nb": 0.64, "Al": 0.0}, "threshold_shift_V": 0.394, "largest_force_left_eV_per_angstrom": 0.078, "dopants": {"Al": {"effective_coordination_number": 3.94, "oxygen_bond_angstrom": 1.768, "share_of_its_oxygens_on_Si": 0.29, "share_of_its_oxygens_on_Hf": 0.57}, "Nb": {"effective_coordination_number": 4.81, "oxygen_bond_angstrom": 1.931, "share_of_its_oxygens_on_Si": 0.19, "share_of_its_oxygens_on_Hf": 0.63}}, "Si_O_Si_bridges": 44, "oxygens_on_one_Si": 8, "O_O_bonds": 0}, "structure_from_the_learned_potentials": {"cell_angstrom": [10.5, 10.5, 30.0], "elements": "O O O O O Si Si O Si Si Si Si O O O O O O Si O O O Si O Si Si O Si Si O O O O O O Si O O O O Si O O O O Si Si Si O O O Si Si Si O O O O O O O Si O O O Si O O Si Si O O Hf Hf O Hf Hf O Hf O O O O O Hf O O O O Hf O O Hf Hf Hf Hf Hf O Hf O O Hf Hf O O O O O O O O Hf O O Hf O Hf O O O O O Hf O O Hf O O O O O Hf O O O O Hf O Hf O O O Hf O O O O O Nb O O O Nb Nb Al O O O Nb Nb O O Nb O O O Al O O O", "tags": "11100010101011010011110001001100010111001110101101010011110111000111000021212112221112111112212111112221211122222222222121111112212221112112122211111111111111111111111111", "positions_angstrom": [[7.579, 0.642, 10.226], [1.186, 7.976, 9.777], [9.976, 8.523, 13.124], [3.056, 2.138, 5.551], [9.836, 2.84, 7.844], [6.588, 8.017, 8.801], [9.243, 8.126, 11.761], [6.633, 6.939, 7.596], [2.76, 8.236, 9.575], [5.746, 5.693, 7.108], [5.971, 3.774, 11.58], [9.728, 3.36, 6.289], [9.361, 9.386, 10.73], [4.128, 1.549, 13.767], [7.892, 8.933, 8.646], [2.671, 0.843, 11.666], [4.562, 0.267, 6.718], [6.863, 2.815, 7.784], [6.518, 6.809, 11.668], [1.614, 3.229, 11.684], [8.904, 2.966, 13.934], [6.273, 7.335, 10.18], [1.737, 2.535, 6.385], [1.404, 1.349, 7.461], [3.181, 6.99, 6.964], [0.604, 6.511, 10.136], [0.522, 5.616, 8.793], [4.098, 9.515, 7.585], [9.339, 1.414, 13.562], [3.982, 9.532, 13.136], [2.936, 9.624, 8.737], [5.341, 8.984, 8.474], [10.031, 4.957, 6.415], [0.095, 1.324, 12.519], [1.696, 6.51, 6.563], [1.262, 1.672, 11.451], [3.457, 8.171, 11.016], [2.907, 7.275, 13.572], [3.284, 7.019, 8.599], [5.412, 4.876, 8.47], [4.048, 0.525, 12.532], [0.646, 1.544, 9.95], [7.813, 4.705, 15.907], [1.871, 3.975, 7.153], [6.723, 5.213, 11.527], [6.883, 3.196, 6.189], [2.606, 6.07, 14.588], [1.376, 4.662, 12.339], [3.531, 8.483, 6.462], [2.453, 4.771, 13.566], [0.426, 2.668, 5.429], [3.895, 8.031, 12.566], [5.512, 3.273, 8.584], [0.095, 1.511, 8.416], [9.72, 6.808, 10.899], [7.75, 7.672, 12.231], [1.596, 5.76, 11.183], [9.519, 10.483, 17.762], [6.562, 4.777, 6.06], [5.492, 0.583, 11.761], [8.073, 0.606, 12.886], [8.604, 10.107, 9.493], [9.449, 0.382, 8.319], [4.343, 6.039, 6.384], [8.344, 2.953, 5.581], [7.044, 1.085, 11.702], [5.388, 3.118, 10.181], [5.263, 7.172, 12.608], [0.892, 5.282, 7.255], [4.426, 1.811, 6.342], [4.299, 2.592, 7.765], [5.72, 2.302, 5.494], [7.403, 1.721, 24.141], [0.779, 0.279, 19.276], [2.15, 0.577, 24.56], [0.281, 3.28, 20.381], [3.903, 1.728, 24.141], [3.872, 10.155, 18.444], [7.025, 2.101, 20.533], [2.148, 5.831, 24.568], [0.4, 2.981, 22.562], [9.15, 8.271, 24.51], [5.463, 9.465, 20.918], [2.13, 6.22, 17.842], [3.747, 3.437, 20.034], [5.655, 0.577, 24.564], [7.506, 5.515, 18.209], [4.098, 5.382, 19.765], [2.087, 4.09, 20.964], [7.486, 5.338, 20.146], [0.368, 8.942, 15.798], [0.398, 5.506, 22.754], [3.898, 6.981, 24.138], [0.226, 7.791, 20.504], [9.151, 9.639, 23.032], [3.992, 7.117, 20.664], [7.417, 8.602, 20.334], [1.215, 1.025, 17.315], [4.089, 5.711, 17.672], [6.208, 6.89, 20.567], [9.148, 5.829, 24.571], [0.4, 1.724, 24.141], [5.652, 9.642, 23.035], [5.071, 1.778, 20.24], [5.65, 5.833, 24.568], [2.351, 1.655, 19.836], [9.293, 9.361, 20.895], [2.021, 6.975, 20.777], [7.403, 0.256, 22.743], [5.65, 3.019, 24.515], [9.151, 3.016, 24.524], [2.15, 9.645, 23.032], [2.147, 8.272, 24.504], [0.4, 8.232, 22.551], [7.401, 6.978, 24.14], [0.4, 0.259, 22.746], [9.15, 4.388, 23.049], [7.41, 2.979, 22.562], [5.647, 8.273, 24.51], [4.168, 7.642, 18.772], [3.901, 8.233, 22.552], [0.253, 3.667, 18.506], [7.777, 6.93, 16.748], [2.054, 9.779, 20.843], [9.795, 0.776, 14.953], [1.512, 3.04, 17.108], [7.593, 3.182, 19.081], [7.405, 8.228, 22.554], [3.899, 5.505, 22.755], [8.915, 6.611, 14.924], [3.904, 0.259, 22.748], [5.65, 4.393, 23.046], [2.152, 3.018, 24.516], [5.379, 4.101, 17.893], [9.115, 4.267, 20.965], [5.938, 4.042, 20.925], [0.399, 6.98, 24.138], [8.894, 6.901, 20.349], [3.838, 0.16, 20.276], [9.149, 0.572, 24.562], [3.011, 8.437, 16.357], [7.402, 5.505, 22.754], [2.148, 4.392, 23.045], [3.902, 2.981, 22.559], [3.737, 5.429, 15.578], [7.111, 2.685, 11.91], [1.235, 6.441, 15.349], [10.448, 4.945, 13.058], [7.612, 10.328, 17.504], [2.69, 2.883, 15.488], [7.291, 0.269, 19.415], [10.042, 1.448, 20.214], [6.951, 3.554, 17.158], [4.542, 8.788, 17.219], [9.49, 8.325, 14.771], [3.039, 3.723, 18.156], [4.842, 3.902, 12.717], [9.82, 6.837, 17.393], [9.462, 4.634, 14.667], [0.997, 7.438, 17.047], [5.661, 3.187, 15.531], [7.402, 1.685, 16.991], [4.189, 3.298, 14.48], [7.454, 8.414, 18.346], [5.607, 7.069, 16.787], [8.198, 8.857, 15.948], [0.05, 0.085, 16.316], [0.139, 3.969, 15.829], [5.892, 9.98, 16.626], [0.786, 8.712, 18.758]]}, "structure_after_r2SCAN": {"cell_angstrom": [10.5, 10.5, 30.0], "elements": "O O O O O Si Si O Si Si Si Si O O O O O O Si O O O Si O Si Si O Si Si O O O O O O Si O O O O Si O O O O Si Si Si O O O Si Si Si O O O O O O O Si O O O Si O O Si Si O O Hf Hf O Hf Hf O Hf O O O O O Hf O O O O Hf O O Hf Hf Hf Hf Hf O Hf O O Hf Hf O O O O O O O O Hf O O Hf O Hf O O O O O Hf O O Hf O O O O O Hf O O O O Hf O Hf O O O Hf O O O O O Nb O O O Nb Nb Al O O O Nb Nb O O Nb O O O Al O O O", "tags": "11100010101011010011110001001100010111001110101101010011110111000111000021212112221112111112212111112221211122222222222121111112212221112112122211111111111111111111111111", "positions_angstrom": [[7.634, 0.64, 10.199], [1.223, 7.953, 9.849], [10.047, 8.386, 13.087], [3.056, 2.138, 5.551], [9.836, 2.84, 7.844], [6.588, 8.017, 8.801], [9.28, 8.07, 11.724], [6.633, 6.939, 7.596], [2.784, 8.23, 9.581], [5.746, 5.693, 7.108], [6.049, 3.728, 11.565], [9.728, 3.36, 6.289], [9.392, 9.34, 10.709], [4.175, 1.469, 13.613], [7.892, 8.933, 8.646], [2.729, 0.668, 11.556], [4.562, 0.267, 6.718], [6.863, 2.815, 7.784], [6.576, 6.754, 11.642], [1.744, 3.078, 11.585], [9.0, 2.701, 13.911], [6.291, 7.317, 10.177], [1.737, 2.535, 6.385], [1.404, 1.349, 7.461], [3.181, 6.99, 6.964], [0.636, 6.474, 10.142], [0.522, 5.616, 8.793], [4.098, 9.515, 7.585], [9.432, 1.17, 13.511], [4.039, 9.433, 13.123], [2.936, 9.624, 8.737], [5.341, 8.984, 8.474], [10.031, 4.957, 6.415], [0.21, 1.162, 12.499], [1.696, 6.51, 6.563], [1.338, 1.53, 11.396], [3.534, 8.118, 10.994], [2.973, 7.144, 13.531], [3.284, 7.019, 8.599], [5.412, 4.876, 8.47], [4.1, 0.39, 12.433], [0.644, 1.466, 9.938], [7.915, 4.362, 15.813], [1.871, 3.975, 7.153], [6.817, 5.16, 11.489], [6.883, 3.196, 6.189], [2.685, 5.88, 14.475], [1.441, 4.498, 12.233], [3.531, 8.483, 6.462], [2.543, 4.62, 13.427], [0.426, 2.668, 5.429], [3.958, 7.934, 12.542], [5.512, 3.273, 8.584], [0.095, 1.511, 8.416], [9.734, 6.745, 10.874], [7.788, 7.637, 12.215], [1.627, 5.663, 11.142], [9.621, 10.099, 17.667], [6.562, 4.777, 6.06], [5.552, 0.452, 11.685], [8.125, 0.452, 12.822], [8.635, 10.085, 9.481], [9.449, 0.382, 8.319], [4.343, 6.039, 6.384], [8.344, 2.953, 5.581], [7.087, 1.005, 11.678], [5.429, 3.095, 10.183], [5.327, 7.082, 12.601], [0.892, 5.282, 7.255], [4.426, 1.811, 6.342], [4.299, 2.592, 7.765], [5.72, 2.302, 5.494], [7.487, 1.126, 24.052], [0.929, -0.19, 19.128], [2.234, -0.017, 24.471], [0.379, 2.757, 20.296], [3.986, 1.133, 24.051], [3.932, 9.64, 18.399], [7.124, 1.621, 20.409], [2.231, 5.236, 24.479], [0.484, 2.386, 22.473], [9.234, 7.676, 24.42], [5.546, 8.916, 20.82], [2.172, 5.745, 17.689], [3.853, 2.931, 19.888], [5.739, -0.017, 24.474], [7.621, 5.082, 18.096], [4.136, 4.891, 19.675], [2.192, 3.538, 20.871], [7.585, 4.818, 20.028], [0.438, 8.577, 15.739], [0.482, 4.912, 22.664], [3.982, 6.386, 24.049], [0.31, 7.286, 20.398], [9.235, 9.044, 22.942], [4.076, 6.614, 20.547], [7.497, 8.084, 20.231], [1.336, 0.631, 17.184], [4.148, 5.273, 17.579], [6.304, 6.367, 20.431], [9.232, 5.234, 24.482], [0.483, 1.129, 24.052], [5.736, 9.048, 22.946], [5.176, 1.271, 20.118], [5.734, 5.239, 24.478], [2.485, 1.15, 19.713], [9.365, 8.818, 20.818], [2.093, 6.472, 20.654], [7.487, -0.339, 22.654], [5.734, 2.425, 24.426], [9.235, 2.421, 24.434], [2.233, 9.05, 22.943], [2.231, 7.678, 24.415], [0.483, 7.638, 22.462], [7.485, 6.384, 24.051], [0.483, -0.335, 22.656], [9.234, 3.794, 22.959], [7.494, 2.384, 22.473], [5.73, 7.679, 24.421], [4.248, 7.134, 18.656], [3.985, 7.638, 22.463], [0.354, 3.209, 18.441], [7.839, 6.533, 16.651], [2.152, 9.269, 20.764], [9.869, 0.461, 14.879], [1.577, 2.655, 16.983], [7.684, 2.739, 18.98], [7.489, 7.633, 22.464], [3.983, 4.911, 22.666], [8.956, 6.32, 14.804], [3.988, -0.336, 22.658], [5.734, 3.799, 22.956], [2.236, 2.424, 24.426], [5.494, 3.689, 17.909], [9.181, 3.69, 20.881], [6.017, 3.528, 20.838], [0.482, 6.386, 24.048], [8.993, 6.364, 20.23], [3.936, -0.332, 20.225], [9.233, -0.022, 24.472], [3.098, 7.986, 16.277], [7.486, 4.91, 22.665], [2.231, 3.797, 22.955], [3.986, 2.386, 22.469], [3.812, 5.18, 15.445], [7.138, 2.6, 11.934], [1.274, 6.145, 15.206], [10.504, 4.675, 12.952], [7.706, 9.929, 17.394], [2.706, 2.687, 15.334], [7.386, -0.183, 19.325], [10.186, 0.92, 20.098], [7.024, 3.179, 17.049], [4.632, 8.352, 17.132], [9.557, 8.017, 14.699], [3.142, 3.266, 18.018], [4.948, 3.889, 12.726], [9.884, 6.447, 17.277], [9.575, 4.367, 14.596], [1.067, 7.04, 16.96], [5.698, 2.97, 15.49], [7.477, 1.297, 16.885], [4.242, 3.17, 14.402], [7.535, 7.99, 18.247], [5.698, 6.645, 16.692], [8.266, 8.53, 15.881], [0.134, -0.27, 16.21], [0.234, 3.695, 15.775], [5.956, 9.571, 16.565], [0.882, 8.255, 18.662]]}, "run_times": ["melt and quench of 2 cells with the learned potential PET-MAD, 64 runs (170 atoms): 2,141 to 6,332 s each on 4 vCPUs (AMD EPYC, Intel Xeon).", "r²SCAN relaxation, 128 runs (170 atoms): 119 to 1,205 s each on 16 vCPUs (AMD EPYC, Intel Xeon).", "HSE06 single point, 4 runs (170 atoms): 407 to 812 s each on 16 vCPUs (AMD EPYC)."]}